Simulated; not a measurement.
{"formula": "BiScO3", "space_group": "C2/c", "property": "barrier to an ion's migration", "of": {"ion": "O", "charge": -2, "mechanism": "vacancy", "path": "the easiest"}, "method": {"name": "HSE06 in a supercell, on paths from nudged elastic bands in the learned potential PET-MAD", "program": "The DFT code, with UPET 0.3.1 and ASE 3.30 for the paths", "known_error": "In our tests on 21 barriers of charged defects in insulators, nearly all of them vacancies, HSE06 missed the measured one by 0.16 eV on average and was too low in 17, where r²SCAN missed by 0.13 eV."}, "notes": ["The barrier is the least energy, above the lowest form of one isolated vacancy, at which the hops that were found join into an endless path. The energy to make the vacancy, its binding to other defects, and zero-point motion are left out.", "The supercell has 60 atoms and repeats every 9.9 Å, with the crystal's lattice held. The vacancy is made by removing O²⁻, against a uniform background charge, so no polaron goes with it. The lattice is r²SCAN's, and HSE06's own could give another barrier. The potential has no notion of charge, so its own energies may be those of another charge.", "The potential's own figures come from structures that the learned potential PET-MAD relaxed and DFT didn't. The potential was trained on r²SCAN, and has no notion of charge.", "HSE06 samples the supercell's whole zone with one special k-point.", "Within one search, any second potential only recalculates the energies, with no atom moved, and its figures aren't given here.", "An element's sites are numbered in the order in which the structure lists them.", "The search follows a limited number of forms and hops, and can miss a lower path.", "Fixed settings of the search for hops, unless a run says otherwise: BFGS relaxes the defect's forms to 0.015 eV/Å or for 150 steps, whichever comes first. Each hop is first relaxed halfway along, in up to 5 of the roomiest ways past the atoms in between. Only hops that may bear on a barrier, and a few more, get a band, by one of those ways. Another way gets one only if its middle lies below that band's top, so a lower way can be missed. A band starts with 5 to 9 images between its ends, and has springs of 1 eV/Å² and the improved tangent. FIRE moves it to 0.3 eV/Å or for 25 steps, and then, with its top image climbing and looser limits for the others, to 0.04 eV/Å or for 80 steps. A band that passes a resting place is split there. A top image that hasn't settled is then moved on its own, by BFGS. A hop is given up if its ends relax to other places, if over 0.12 eV/Å is left on its top image, or if an atom jumps over 2.2 Å between images. In a larger cell BFGS relaxes each form and saddle to 0.01 eV/Å or for 110 steps, with a saddle kept from moving along its band. Any band still running 120 minutes into the search is stopped, and so is any relaxation at 180 minutes.", "Fixed settings of DFT's correction of a hop: it takes up to 10 quasi-Newton steps, which start from the potential's force constants and move no atom over 0.2 Å. They end once the next is predicted to change the energy by under 0.02 eV, or 0.06 after the last that is allowed, and that change is added. A saddle whose first forces reach 0.15 eV/Å (rms) is also tested by a step off it, if any step is left. HSE06 takes its own such steps after the semilocal functional's, from that one's geometry and force constants wherever it has settled the cell.", "The values leave out spin–orbit coupling.", "The remaining notes are on the crystal's structure and ground state.", "With spin–orbit coupling a gap in r²SCAN is usually too narrow, so it needn't be nearer the real one than the gap without."], "caution": "Some of these results are doubtful; see the notes after them.", "values": {"barrier_eV": 0.56, "path_crosses_the_crystal": "along b", "hops_calculated_in_DFT": [{"between": "O2 and O1", "length_Å": 3.05, "saddle_above_the_lowest_form_eV": 0.53}, {"between": "O2 and O1", "length_Å": 3.05, "saddle_above_the_lowest_form_eV": 0.54}, {"between": "O2 and O1", "length_Å": 2.72, "saddle_above_the_lowest_form_eV": 0.55}, {"between": "O2 and O1", "length_Å": 2.72, "saddle_above_the_lowest_form_eV": 0.56}], "neighbours_of_the_moving_ion": {"at_the_limiting_saddle": "1 Sc at 2.00 Å and 1 Bi at 2.11 Å", "nearest_other_atom_there": "Bi at 2.50 Å", "nearest_Sc_there_had_they_not_moved": "1.83 Å", "nearest_Sc_when_it_is_on_its_lattice_site": "2 at 2.12 Å"}, "by_the_learned_potential_alone": {"barrier_without_size_correction_eV": null, "energies_along_the_limiting_hop_without_size_correction_eV": [0.01, 0.08, 0.32, 0.59, 0.67, 0.42, 0.39], "limiting_hop_bows_by_Å": 0.2}}, "structure": {"cell": {"a": 9.889, "b": 5.834, "c": 10.063, "beta": 108.47}, "sites": [["Bi", "8f", 0.1354, 0.1826, 0.6337], ["Sc", "4c", 0.25, 0.25, 0], ["Sc", "4e", 0, 0.2479, 0.25], ["O", "8f", 0.0809, 0.182, 0.082], ["O", "8f", 0.1474, 0.0317, 0.8344], ["O", "8f", 0.1602, 0.4642, 0.3673]], "relaxed_in": "r²SCAN", "starting_structure": "a calculated one from the Materials Project"}, "ground_state": {"method": "r²SCAN", "program": "dft", "energy_above_hull_meV_per_atom": 25, "magnetic_order": "none"}, "notes_on_the_results": {"notes": ["As the potential relaxes it in this supercell, without DFT, the vacancy is lowest at O2. It is 0.01 eV higher at O2, 0.38 eV higher at O1, 0.39 eV higher at O1 and 0.57 eV higher at O3. In HSE06, O2 is the lowest, and O2 is as low, O1 is 0.35 eV higher and O1 is 0.36 eV higher.", "The path passes a resting place that DFT didn't calculate, and that the potential, on a structure that it alone relaxed, puts within 0.05 eV of the lowest form. If DFT had it lower than that form, the barrier would be higher by the difference.", "The barrier isn't corrected for the strain between the defect and its periodic copies, which is often worth 0.1 eV. The potential's correction, from a cell of 300 atoms (16.2 Å), wasn't applied, since its energies shift there against each other by up to 0.17 eV, which is more than strain would explain, so the cell's size may matter more than usual. By a sum over point charges, the charge's interaction with its copies makes the barrier too high by about 0.4 eV divided by the static permittivity, which wasn't calculated.", "For comparison, r²SCAN by the DFT code puts the limiting saddle 0.57 eV above the same form of the vacancy, in the same supercell, where HSE06 has 0.56.", "On the vacancy as r²SCAN had relaxed it, HSE06 found forces of 0.18 eV/Å (rms), and took 1 step, which moved atoms by up to 0.07 Å. On the saddle as r²SCAN had relaxed it, HSE06 found forces of 0.18 eV/Å (rms), and took 1 step, which moved atoms by up to 0.05 Å.", "Of 37 candidate hops, the potential has a finished band for 16. With no correction for the cell's size, it has the limiting hop's top at 0.67 eV. The lowest hops that this calculation left to the potential are one from O2 to O1, of 2.91 Å, with its top at 0.82 eV; another from O2 to O1, of 2.91 Å, at 0.84 eV; one from O2 to O1, of 2.93 Å, at 0.91 eV. Those with no finished band include one from O2 to O2, of 2.87 Å in the ac plane, whose roughly relaxed middle lies at 0.60 eV.", "The potential's own barrier has no value, since the top of a hop that may decide the barrier changes from 0.67 to 0.50 eV between supercells of 60 and 300 atoms. Taken as they stand, its energies give 0.67 eV in this supercell.", "The remaining notes are on the crystal's structure and ground state.", "The crystal's relaxation began in space group Cc with 20 atoms in the primitive cell, and ended within 0.03 Å of the higher symmetry of space group C2/c.", "Without spin–orbit coupling, a wide gap in r²SCAN of an oxide of Bi is typically within about 10% of the measured edge of absorption."]}, "run_times": {"this_property": ["HSE06 single point, 25 runs: from 14 s (20 atoms, 15 k-points) to 42 s (59 atoms, 1 k-point, charged cell) on 16 vCPUs (AMD EPYC), summing to 14 min.", "r²SCAN single point, 29 runs: from 11 s (20 atoms, 15 k-points) to 35 s (59 atoms, 1 k-point, charged cell) on 4 vCPUs, summing to 11 min.", "The learned potential PET-MAD, relaxations and nudged elastic bands for a vacancy's hops, then single points of the smaller cell in PET-OMat (59 atoms, at least 16 paths, minima and saddles relaxed again with 299 atoms): 13 min on 16 vCPUs (Intel Xeon).", "The learned potential PET-MAD, finite-difference Hessian to precondition DFT's steps, 8 runs (59 atoms): 61 to 65 s each on 4 vCPUs (AMD EPYC), summing to 8.4 min.", "Together these used 8.3 vCPU-hours."]}}